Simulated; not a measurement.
{"formula": "Hf2Co6B", "space_group": "P4/mmm", "property": "relaxed structure and formation energy", "method": {"name": "r²SCAN", "program": "dft", "known_error": "On magnetic metals in our tests, it missed measured formation enthalpies by 0.08 eV per atom and volumes by 2% on average. Its competing phases and elements may have used any of our builds. Put on one zero, their energies agreed within 0.13 meV per atom in nine of ten, but about one magnetic run in fifty ended in another state."}, "notes": ["A learned potential took the relaxation's first steps, and DFT finished it. No distortion of lower symmetry was looked for, except any that an order of spins or orbitals brings, so the crystal may be unstable against one.", "The values with spin–orbit coupling rest on a further run, with no atom moved and the spins started along c. All the others leave it out.", "The hull is built from a list of measured and predicted phases of these elements, in the same method. Most of those were relaxed by a learned potential and then loosely by DFT, which in a few left the potential's cell as it was.", "In our tests the cohesive energies of 22 transition metals missed by 0.4 eV per atom on average, and a compound carries its elements' errors in proportion.", "The states at the Fermi level are averaged over about 0.1 eV.", "A label such as Co1 counts that element's sites, in the structure's order.", "The formation energy is relative to hcp Hf, ferromagnetic fcc Co (lower in r²SCAN than its usual form) and α-rhombohedral B.", "r²SCAN puts the magnetic metals Cr, Fe and Co too low in energy beside many of their compounds, so one that has been made can seem unstable, most of all where that element is among its competing phases. In our tests, the formation energies of CoSb, Co₂P, Zr₂Co, HfCo₂, FeGe, FeSi and Cr₃Si lay about 0.1 to 0.2 eV per atom above measured ones, but those of Pt's alloys with Cr or Fe (CrPt₃, FePt, FePt₃ and Fe₃Pt) lay about as far below.", "r²SCAN can give a metal moments that are too large, or that the real one lacks, and can choose the wrong order."], "caution": "Some of these results are doubtful; see the notes after them.", "values": {"formation_energy_eV_per_atom": -0.232, "energy_above_hull_meV_per_atom": 117, "cohesive_energy_eV_per_atom": 5.48, "band_gap_eV": 0.0, "states_at_fermi_level_per_eV_per_atom": 0.33, "unenhanced_sommerfeld_coefficient_mJ_per_K2_per_mol_of_atoms": 0.78, "density_g_per_cm3": 11.29, "volume_Å3_per_atom": 11.79, "magnetic_order": "ferromagnetic", "kind_of_order_is_decided_in_this_method": true, "net_moment_μB_per_formula_unit": 2.96, "formation_energy_with_spin_orbit_eV_per_atom": -0.237, "band_gap_with_spin_orbit_eV": 0.0, "states_at_fermi_level_with_spin_orbit_per_eV_per_atom": 0.33, "dimensions_of_bonding": 3, "is_polar": false, "nearest_neighbours_Å": {"Co–B": 1.91, "Co–Co": 2.56, "Hf–Co": 2.59}, "neighbours": {"Hf": "12 Co (4 at 2.59, 4 at 2.68 and 4 at 2.70 Å) [cuboctahedron]", "Co1": "8 Co (4 at 2.56 and 4 at 2.70 Å) and 4 Hf at 2.59 Å [cuboctahedron]", "Co2": "2 B at 1.91 Å (180° apart), 4 Hf at 2.68 Å and 8 Co (4 at 2.70 and 4 at 2.72 Å)", "Co3": "1 B at 1.95 Å, 8 Co (4 at 2.56 and 4 at 2.72 Å) and 4 Hf at 2.70 Å", "B": "6 Co (4 at 1.91 and 2 at 1.95 Å) [BCo₆ octahedron]"}, "shortest_distances_of_other_pairs_Å": {"Hf–Hf": 3.52}, "lowest_mixture_of_other_formulas": [{"formula": "Hf6Co23", "space_group": "Fm-3m", "share_of_atoms": 0.806, "formation_energy_eV_per_atom": -0.211, "structure_is_from": "the Materials Project"}, {"formula": "HfB2", "space_group": "P6/mmm", "share_of_atoms": 0.167, "formation_energy_eV_per_atom": -1.07, "structure_is_from": "the Materials Project"}, {"formula": "Co", "share_of_atoms": 0.028}], "energy_above_that_mixture_meV_per_atom": 117}, "structure": {"cell": {"a": 3.813, "c": 7.298}, "sites": [["Hf", "2g", 0, 0, 0.259], ["Co", "2e", 0, 0.5, 0.5], ["Co", "2f", 0, 0.5, 0], ["Co", "2h", 0.5, 0.5, 0.2667], ["B", "1c", 0.5, 0.5, 0]], "relaxed_in": "r²SCAN", "before_relaxation": {"source": "a guess, made by putting other elements into another crystal's structure, and relaxing or resizing it with learned potentials", "space_group": "P4/mmm", "cell": {"a": 3.8, "c": 7.258}, "sites": [["Hf", "2g", 0, 0, 0.2571], ["Co", "2e", 0, 0.5, 0.5], ["Co", "2f", 0, 0.5, 0], ["Co", "2h", 0.5, 0.5, 0.2685], ["B", "1c", 0.5, 0.5, 0]]}}, "notes_on_the_results": {"notes": ["Another structure of this formula, one from OQMD in space group Fm-3m, lies 63 meV per atom below the crystal. That structure has a formation energy of −0.295 eV per atom and 11.6 Å³ per atom, and is listed with 9 atoms in its primitive cell. On its own mesh of k-points, that structure's gap is zero in r²SCAN.", "The relaxed crystal is itself among the listed phases, one built by analogy with a form of Hf₂Ir₆B."]}, "run_times": {"relaxation_and_ground_state": ["The learned potential PET-OMat, first guess at the structure, which DFT may not use (9 atoms): 8 s on 4 vCPUs (Intel Xeon).", "r²SCAN single point, 14 runs: from 12 s (9 atoms, 100 k-points, spin-polarised) to 94 s (18 atoms, 200 k-points, spin-polarised, light settings) on 4 vCPUs (Intel Xeon), summing to 9.0 min.", "r²SCAN single point, 7 runs (18 atoms, spin-polarised): from 15 s to 60 s (both of those: 200 k-points, light settings) on 16 vCPUs, summing to 4.3 min.", "r²SCAN relaxation, 3 runs (spin-polarised): from 16 s (9 atoms, 384 k-points, 5 steps) to 1.7 min (18 atoms, 196 k-points, 11 steps) on 16 vCPUs, summing to 2.5 min.", "r²SCAN single point (9 atoms, 400 k-points, spin-polarised, light settings): 4.0 min on 4 vCPUs (Intel Xeon).", "r²SCAN single point, 2 runs (spin-polarised, light settings): 29 s (18 atoms, 200 k-points) and 2.2 min (9 atoms, 400 k-points) on 16 vCPUs.", "r²SCAN single point with band energies (9 atoms, 800 k-points, bands at 205 k-points, spin-polarised): 57 s on 16 vCPUs (Intel Xeon).", "r²SCAN single point with density of states (9 atoms, 216 k-points, 1,728-point k-mesh for the density of states, spin-polarised): 19 s on 16 vCPUs (Intel Xeon).", "r²SCAN+SOC single point with density of states (9 atoms, 216 k-points, 1,728-point k-mesh for the density of states): 59 s on 16 vCPUs (Intel Xeon).", "Together these used 4.0 vCPU-hours."]}}